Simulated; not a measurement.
{"material": "amorphous Si₅₆N₂₇C₁₀H₇ at 2.392 g/cm³", "family": "covalent amorphous films", "design": {"base": "Si", "second": "C", "second_percent": 10, "third": "N", "third_percent": 27, "fourth": "H", "fourth_percent": 7, "packing": 91}, "nominal_atomic_percent": {"C": 10.0, "H": 7.0, "N": 27.0, "Si": 56.0}, "method": "One cell of this glass, which learned potentials quenched from the melt and DFT then relaxed. One cell's values scatter about the glass's. Springs hindered gas molecules from forming while it was hot, and where there is Si they also hinder any O from bonding to C or H. The density is an input. So fast a quench leaves far more dangling bonds than a real film has, and the composition may really crystallise or unmix. VASP then calculated the cells in r²SCAN+rVV10 at one k-point, without spin. A cell counts as relaxed if no force is over 0.15 eV/Å. A learned potential proposes how the ions follow a strain or a field, and directions in which it slides are pinned. That can leave one cell's modulus a fifth too high. The moduli are Voigt's averages, an upper bound. Neighbours are counted within 0.4 Å of the sum of their covalent radii but not across four-membered rings, and their means are over the atoms other than hydrogen. The mean bond length averages each kind of bond's median, and leaves out bonds to hydrogen. The formation energy is from the elements' crystals and molecules, whose runs had their own cutoff and k-meshes, with no correction. The electrons' responses are plain r²SCAN's. The spectrum is of independent electrons on a finer mesh, with the empty bands raised by HSE06's shift. The index is at 633 nm, from ε∞ in a finite field, with that spectrum's dispersion. A defect's absorption can pull a cell's index below √ε∞.", "check_against_measurements": {"summary": "Against measurements on deposited films, at their measured densities, this method's mean error, and its root-mean-square error in a change, were: Young's modulus 15% high and 31% (9 cases, and 4 with no value); index 31% high and 76% (10 cases, and 7 with no value); dielectric constant κ 4% low and 23% (13 cases, and 1 with no value). Over amorphous materials of all sorts, they were 1% high and 2% for 50 bond lengths, and 1% high and 13% for 53 coordination numbers. The index did no better than predicting no change. No formation energy or thermal conductivity was compared.", "properties": {"Young's modulus": {"bar": "missed, with an error in a change of 31%, against a bar of 22% and 143% for predicting no change", "least_change_taken_as_resolved": "37%"}, "dielectric constant κ": {"bar": "missed, with an error in a change of 23%, against a bar of 15% and 40% for predicting no change", "least_change_taken_as_resolved": "27%"}, "mean bond length": {"bar": "missed, with an error in a change of 2.7% among films, against a bar of 2% and 22% for predicting no change", "least_change_taken_as_resolved": "4%"}, "mean coordination number": {"bar": "missed, with an error in a change of 13% (15% among films), against a bar of 10% and 69% for predicting no change", "least_change_taken_as_resolved": "17%"}}, "failed": {"refractive index": "an error in a change of 76%, against a bar of 3.5% and 18% for predicting no change"}}, "atoms_in_the_cell": {"C": 10, "H": 8, "N": 28, "Si": 59}, "density_g_per_cm3": 2.392, "youngs_modulus_gpa": 143.226, "mean_coordination": 3.629, "mean_bond_length_angstrom": 1.979, "formation_energy_ev_per_atom": -0.3, "pressure_gpa": -5.28, "static_dielectric_constant": 12.316, "refractive_index": 3.001, "bulk_modulus_gpa": 76.363, "shear_modulus_gpa": 60.311, "electronic_dielectric_constant": 8.505, "hse06_gap_between_levels_at_gamma_ev": 0.76, "failures": [], "structure_from_the_learned_potential": {"cubic_cell_side_angstrom": 11.476, "positions_angstrom": {"C": [[0.516, 10.687, 10.77], [4.307, 9.454, 7.712], [7.546, 2.034, 2.894], [5.793, 10.736, 2.717], [5.522, 10.463, 10.535], [6.462, 5.239, 6.871], [8.815, 10.518, 9.976], [10.081, 8.47, 0.475], [4.763, 0.931, 8.025], [5.041, 1.569, 0.866]], "H": [[8.468, 11.372, 1.311], [1.381, 4.227, 9.832], [10.72, 5.409, 5.972], [0.816, 1.529, 6.125], [10.663, 8.153, 3.033], [0.638, 9.089, 3.921], [2.982, 6.123, 1.219], [7.656, 8.631, 8.435]], "N": [[1.982, 11.475, 8.021], [8.308, 3.324, 5.431], [1.427, 8.191, 1.031], [3.086, 10.52, 1.082], [3.876, 8.146, 2.717], [6.896, 10.988, 7.892], [7.163, 8.866, 0.724], [0.103, 10.47, 2.031], [8.81, 9.894, 2.759], [5.557, 3.34, 4.941], [0.046, 6.343, 8.205], [6.688, 8.219, 3.677], [7.759, 0.249, 0.646], [2.191, 10.109, 5.665], [3.104, 0.796, 10.371], [1.786, 8.642, 8.15], [3.613, 5.186, 5.895], [0.562, 1.722, 9.819], [9.16, 4.664, 7.896], [10.582, 8.381, 9.208], [5.256, 5.725, 3.72], [0.252, 3.608, 7.554], [11.19, 8.774, 6.397], [7.377, 2.453, 7.878], [6.476, 0.923, 5.48], [1.758, 7.213, 5.322], [4.58, 7.774, 5.38], [2.731, 2.594, 8.279]], "Si": [[7.667, 2.614, 9.64], [0.536, 2.987, 5.93], [8.276, 9.98, 8.21], [5.11, 7.43, 3.785], [9.16, 4.579, 9.684], [5.313, 10.723, 8.641], [3.052, 1.188, 7.222], [11.195, 1.015, 11.191], [2.453, 4.166, 4.959], [6.286, 6.167, 8.385], [7.41, 3.699, 1.85], [8.803, 10.729, 4.384], [3.275, 6.848, 6.114], [7.313, 10.334, 11.086], [5.492, 5.183, 11.438], [10.421, 9.566, 10.435], [4.089, 2.607, 4.332], [7.152, 9.404, 2.523], [1.18, 3.098, 8.909], [5.574, 2.861, 10.907], [1.369, 9.961, 0.858], [8.453, 7.507, 0.478], [1.862, 1.644, 3.238], [3.857, 2.57, 2.031], [9.618, 9.494, 6.183], [2.901, 0.204, 4.95], [11.024, 4.87, 1.064], [2.466, 7.213, 2.09], [8.882, 5.588, 1.911], [10.305, 9.269, 2.138], [8.88, 0.852, 10.632], [6.455, 0.876, 1.849], [3.986, 1.981, 9.361], [7.85, 3.959, 7.002], [10.778, 5.03, 7.391], [2.489, 10.011, 7.367], [4.626, 6.891, 9.949], [5.302, 4.643, 2.323], [4.338, 9.567, 1.85], [10.757, 6.659, 9.755], [1.091, 8.83, 5.263], [5.235, 9.213, 6.092], [7.512, 6.007, 10.395], [4.111, 0.111, 0.05], [10.685, 5.146, 3.385], [5.355, 8.741, 11.383], [3.366, 7.831, 8.231], [7.409, 8.899, 5.241], [0.028, 7.151, 0.484], [6.996, 2.416, 4.674], [5.316, 11.237, 4.658], [1.359, 6.107, 3.952], [1.583, 0.309, 9.659], [5.289, 4.969, 5.435], [6.451, 1.087, 7.244], [9.379, 1.394, 3.365], [0.185, 8.058, 7.903], [11.403, 0.778, 2.103], [9.949, 3.234, 4.67]]}}, "structure_relaxed_by_dft": {"cubic_cell_side_angstrom": 11.476, "positions_angstrom": {"C": [[0.515, 10.671, 10.753], [4.307, 9.454, 7.734], [7.558, 2.028, 2.883], [5.798, 10.728, 2.713], [5.526, 10.469, 10.548], [6.451, 5.246, 6.891], [8.811, 10.486, 9.947], [10.067, 8.447, 0.474], [4.768, 0.965, 8.021], [5.043, 1.545, 0.873]], "H": [[8.495, 11.363, 1.304], [1.316, 4.251, 9.852], [10.746, 5.42, 5.933], [0.781, 1.476, 6.135], [10.639, 8.158, 3.074], [0.653, 9.137, 3.893], [3.047, 6.133, 1.26], [7.655, 8.602, 8.424]], "N": [[2.008, 0.018, 7.999], [8.307, 3.343, 5.412], [1.418, 8.158, 1.031], [3.08, 10.491, 1.052], [3.86, 8.16, 2.749], [6.883, 10.991, 7.883], [7.153, 8.868, 0.723], [0.092, 10.444, 2.003], [8.797, 9.912, 2.762], [5.551, 3.359, 4.916], [0.099, 6.34, 8.163], [6.68, 8.218, 3.699], [7.782, 0.241, 0.638], [2.219, 10.129, 5.651], [3.113, 0.798, 10.365], [1.787, 8.662, 8.128], [3.589, 5.183, 5.898], [0.564, 1.712, 9.808], [9.179, 4.693, 7.868], [10.608, 8.339, 9.208], [5.253, 5.75, 3.751], [0.261, 3.592, 7.537], [11.191, 8.79, 6.381], [7.395, 2.461, 7.854], [6.46, 0.947, 5.458], [1.761, 7.235, 5.324], [4.566, 7.769, 5.424], [2.738, 2.621, 8.321]], "Si": [[7.679, 2.607, 9.616], [0.525, 2.933, 5.914], [8.251, 9.965, 8.18], [5.091, 7.457, 3.82], [9.157, 4.614, 9.661], [5.302, 10.745, 8.652], [3.057, 1.249, 7.236], [11.191, 0.997, 11.172], [2.399, 4.162, 4.977], [6.279, 6.207, 8.394], [7.412, 3.666, 1.77], [8.829, 10.747, 4.396], [3.258, 6.848, 6.147], [7.321, 10.329, 11.078], [5.486, 5.18, 11.46], [10.419, 9.537, 10.428], [4.077, 2.658, 4.35], [7.154, 9.406, 2.543], [1.17, 3.112, 8.916], [5.644, 2.863, 10.949], [1.363, 9.932, 0.839], [8.432, 7.483, 0.503], [1.755, 1.73, 3.241], [3.838, 2.468, 2.075], [9.596, 9.457, 6.148], [2.896, 0.173, 4.865], [11.023, 4.861, 1.114], [2.462, 7.203, 2.116], [8.867, 5.598, 1.966], [10.289, 9.252, 2.141], [8.873, 0.827, 10.594], [6.473, 0.858, 1.847], [4.011, 2.005, 9.382], [7.865, 3.978, 6.986], [10.807, 5.029, 7.356], [2.514, 10.024, 7.36], [4.592, 6.903, 9.996], [5.369, 4.672, 2.37], [4.336, 9.567, 1.858], [10.857, 6.618, 9.739], [1.092, 8.851, 5.246], [5.257, 9.209, 6.12], [7.503, 5.998, 10.399], [4.114, 0.09, 0.034], [10.656, 5.194, 3.436], [5.363, 8.749, 11.402], [3.354, 7.842, 8.262], [7.41, 8.889, 5.245], [0.005, 7.124, 0.504], [7.008, 2.432, 4.65], [5.33, 11.219, 4.645], [1.339, 6.113, 3.97], [1.594, 0.301, 9.646], [5.268, 4.99, 5.456], [6.452, 1.092, 7.23], [9.378, 1.385, 3.368], [0.194, 8.06, 7.875], [11.383, 0.745, 2.078], [9.952, 3.244, 4.66]]}}, "run_times": ["melt and quenches on learned NEPs in LAMMPS, and an anneal on PET-MAD-S 1.6, 6 runs (104 to 107 atoms): 2,364 to 4,907 s each on 4 vCPUs (AMD EPYC, Intel Xeon).", "r²SCAN+rVV10 relaxation in VASP, 6 runs (104 to 107 atoms): 395 to 1,107 s each on 16 vCPUs (AMD EPYC, Intel Xeon).", "r²SCAN response to a field in VASP, 4 runs (104 to 107 atoms): 1,439 to 2,687 s each on 16 vCPUs (AMD EPYC).", "r²SCAN+rVV10 force constants in VASP, with no result: 677 s on 16 vCPUs (AMD EPYC).", "r²SCAN+rVV10 elastic constants in VASP, 6 runs (104 to 107 atoms): 622 to 1,866 s each on 16 vCPUs (AMD EPYC, Intel Xeon).", "HSE06 levels in VASP, 4 runs (104 to 107 atoms): 103 to 138 s each on 16 vCPUs (AMD EPYC, Intel Xeon).", "r²SCAN optical spectrum in VASP, 4 runs (104 to 107 atoms): 373 to 538 s each on 16 vCPUs (AMD EPYC, Intel Xeon).", "r²SCAN response to a field in VASP (again, by damped steps, as the Born charges had missed their sum rule), 2 runs (104 to 105 atoms): 2,644 to 5,941 s each on 16 vCPUs (AMD EPYC, Intel Xeon).", "r²SCAN+rVV10 force constants in VASP, 3 runs (104 to 107 atoms): 428 to 778 s each on 16 vCPUs (AMD EPYC, Intel Xeon)."]}